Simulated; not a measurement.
{"formula": "HgP2", "space_group": "Pna2_1", "property": "spontaneous polarisation and its reversal", "method": {"name": "r²SCAN, with a search for a non-polar structure from which the Berry phase could be followed, at 0 K", "program": "The DFT code, with our own scripts for that search"}, "notes": ["The reference was relaxed with its symmetry held, and is given with its own axes, origin and order of sites.", "The values leave out spin–orbit coupling.", "The remaining notes are on the crystal's structure and ground state.", "The gap in r²SCAN is typically 20 to 30% too narrow, by our tests."], "caution": "Some of these results are doubtful; see the notes after them.", "structure": {"cell": {"a": 9.865, "b": 5.447, "c": 5.154}, "sites": [["Hg", "4a", 0.1585, 0.1096, 0], ["P", "4a", 0.0082, 0.7292, 0.1547], ["P", "4a", 0.1194, 0.4372, 0.3493]], "relaxed_in": "r²SCAN", "starting_structure": "a calculated one from the Open Quantum Materials Database"}, "values": {"spontaneous_polarisation_μC_per_cm2": null, "switching_barrier_upper_bound_meV_per_atom": null, "polar_well_depth_upper_bound_meV_per_atom": null, "ideal_switching_field_upper_bound_MV_per_cm": null, "reference_energy_above_the_crystal_meV_per_atom": 144, "reference_structure": {"space_group": "Pnna", "cell": {"a": 10.545, "b": 5.221, "c": 5.253}, "sites": [["Hg", "4d", 0.0971, 0.25, 0.25], ["P", "4c", 0.25, 0, 0.5219], ["P", "4d", 0.8655, 0.25, 0.25]]}}, "ground_state": {"method": "r²SCAN", "program": "dft", "energy_above_hull_meV_per_atom": 0, "magnetic_order": "none"}, "notes_on_the_results": {"notes": ["No polarisation or barrier is given. The reference is a non-polar structure halfway to the reversed crystal, but it has no gap, or one under 0.15 eV, in r²SCAN (whose gaps are usually too narrow). Routes that move the atoms far, as a large turn of a group does, or that shear the cell much, as sliding layers do, aren't tried.", "With no path to it, a reference this high says little of how firmly the crystal is polar, and no depth is given for the polar well."], "on_the_method": {"known_error": "In our tests on eight crystals a second program repeated the reference's energy within about 4 meV per atom, but those references all had sound paths to their crystals, and lay less than 200 meV per atom above them."}}, "run_times": {"this_property": ["r²SCAN relaxation (12 atoms, 36 k-points, 7 steps): 53 s on 4 vCPUs (Intel Xeon).", "r²SCAN relaxation (12 atoms, 64 k-points, 4 steps): 8 s on 16 vCPUs (AMD EPYC).", "r²SCAN single point (12 atoms, 144 k-points): 16 s on 4 vCPUs (Intel Xeon).", "r²SCAN single point with band energies, 2 runs (12 atoms, 72 k-points): 5 s (bands at 103 k-points) and 44 s (bands at 453 k-points) on 16 vCPUs.", "r²SCAN single point with band energies, 2 runs (12 atoms, 72 k-points): 15 s (bands at 14 k-points) and 16 s (bands at 20 k-points) on 4 vCPUs (Intel Xeon).", "Together these used 22 vCPU-minutes."]}}